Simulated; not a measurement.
{"material": "TiN(001) on SiO₂(001) (α-cristobalite structure)", "family": "metal films on oxides and halides", "design": {"metal": "TiN(001)", "substrate": "cristobalite-SiO2(001)"}, "interface": "TiN(001) on SiO₂(001) (α-cristobalite structure)", "metal_structure": "rock salt", "model": "A clean film on a clean face, at 0 K. It is strained to a common cell with at least six of its atoms to a layer, and never to a smaller one or a multiple of that, even where the two lattices match, so it usually meets the face at many different sites. The work of adhesion is the work to part them, or twice the metal's surface energy if that is less. The contact angle follows from it by the Young–Dupré equation.", "method": "r²SCAN+rVV10 with PAW, in the DFT code. The learned potential PET-MAD searched for the face's reconstruction and the film's placing, and DFT relaxed the lowest that it found, with the ceramic's lower half held and the film's outer layers rigid. There is no dipole correction. The film was laid on two reconstructions. The first is from a search of the face's smallest cell, and the second is the lowest that fits this cell from further searches, of larger cells too. The work is counted from the more stable interface, which is the first, to the lower of the two bare slabs and of the two free films. The structures, the distances and the work before the sides relax are that interface's. The ceramic's surface energy is that of the lowest reconstruction that PET-MAD found in short searches of the face's smallest cell and of larger ones, by r²SCAN+rVV10, with its own PAW datasets and a smooth cutoff centred on 540 eV. It was relaxed on the slab's top, and the underside's share was taken off, so that the value is for a slab with it on both faces. A longer search might lower it. The metal's surface energy is for the film's own strain, by r²SCAN+rVV10, with its own PAW datasets and a smooth cutoff centred on 510 eV. The crystal was strained in the plane as the film is, and its planes' spacing was relaxed. A slab of eight such planes, with one cell in the plane and so no room to reconstruct, was relaxed, and counted from that crystal. With no strain that method gives 1.77 J/m², against 1.78 at 450 eV in the DFT code. Each material's crystal and the ceramic's surface energy were calculated once beforehand, and aren't among this design's timed runs. The crystals are from the DFT code.", "check_against_measurements": {"summary": "The work of adhesion was compared with published wetting, mostly read at second hand (Harding 1970, Ogino 1973, Li 1992, Gladkikh 2015, and others). Nearly all is of liquid drops, whose works were divided by 0.78, the median ratio of the liquids' measured tensions to the calculated surface energies. On 46 pairs, changes were 0.73 J/m² off, against 0.84 for predicting none, but changes of substrate alone were no better than predicting none, and Fe, Co and Ni on silica came out about 1 J/m² too low. So the least change is supported only for a change of metal. A single contact angle, fitted to all pairs, does better, at 0.60. Pairs that reacted in the laboratory were left out, though some are allowed here, such as Ti on MgO. The angle was not scored, and the height and the barrier are unchecked. Three pairs that were found later, on Y₂O₃ and BaTiO₃, were missed by 0.4 to 0.6 J/m², and leave those figures nearly as they are. Only 16 of the listed crystals were compared, so the rest are unchecked, as are films of Sb, Bi and compounds.", "properties": {"work of adhesion": {"bar": "missed, with an error in a change of 0.73 J/m² where at most 0.45 was allowed, and 73% of signs right where 80% were needed", "least_change_taken_as_resolved": "0.8 J/m²"}}, "failed": {"a work of adhesion's change between two substrates": "an error in a change of 0.68 J/m², against a bar of 0.45 and 0.60 for predicting no change"}}, "warnings": ["The film is perfectly ordered, and none of its elements is let gather at a face. Its contact angle is only formal."], "caution": "Some of these results are doubtful; see the notes after them.", "work_of_adhesion_J_per_m2": 0.97, "work_to_part_J_per_m2": 0.97, "work_to_part_before_sides_relax_J_per_m2": 3.27, "work_to_part_by_PET_MAD_J_per_m2": null, "given_back_as_sides_relax_J_per_m2": null, "contact_angle_degrees": 120, "metal_surface_energy_J_per_m2": 1.97, "ceramic_surface_energy_mean_of_both_faces_J_per_m2": 0.92, "first_layer_above_highest_ceramic_atom_angstrom": 1.89, "first_layer_to_nearest_ceramic_atom": {"N–O": {"least_angstrom": 2.67, "mean_angstrom": 2.87, "film_atoms": 5, "film_atoms_near_the_least": 4, "near_means_within_angstrom": 0.35}, "N–Si": {"least_angstrom": 1.71, "mean_angstrom": 3.16, "film_atoms": 5, "film_atoms_near_the_least": 1, "near_means_within_angstrom": 0.35}, "Ti–O": {"least_angstrom": 1.89, "mean_angstrom": 2.86, "film_atoms": 5, "film_atoms_near_the_least": 1, "near_means_within_angstrom": 0.35}, "Ti–Si": {"least_angstrom": 2.98, "mean_angstrom": 3.21, "film_atoms": 5, "film_atoms_near_the_least": 4, "near_means_within_angstrom": 0.35}}, "in_the_top_angstrom_of_a_cell_of_the_bare_face": "2 O and 1 Si, for the reconstruction under the film", "area_angstrom2": 48.0, "film_principal_strains": [0.0366, 0.0366], "angle_as_laid_between_film_shortest_in_plane_bond_and_face_shortest_repeat_degrees": 26.6, "k_mesh": [4, 4, 1], "electron_barrier_with_HSE06_edges_eV": 2.24, "ceramic_HSE06_gap_on_its_mesh_eV": 7.63, "barrier_range_over_the_middle_atoms_eV": 0.62, "barrier_definition": "The bulk's HSE06 conduction edge, lined up on the electrostatic potential at the slab's middle atoms, less the slab's r²SCAN+rVV10 Fermi level. The range is the span of those atoms' line-ups. That span is between single sites of a thin, relaxed slab, and isn't the mean's error. In 173 test designs the innermost atoms alone moved the mean by at most about 0.25 eV.", "crystals": ["SiO₂ is indexed in P41212, with a = 4.897 Å, c = 6.746 Å, as DFT relaxed it. It started from the Crystallography Open Database's entry 9009686, which PET-MAD relaxed first."], "structure_relaxed_by_PET_MAD": {"cell_angstrom": [[4.897, 4.897, 0.0], [-4.897, 4.897, 0.0], [0.0, 0.0, 32.089]], "elements": ["O", "O", "Si", "Si", "O", "O", "O", "O", "Si", "Si", "O", "O", "O", "O", "Si", "Si", "O", "O", "O", "O", "Si", "Si", "O", "O", "O", "O", "Si", "Si", "O", "O", "O", "O", "Si", "Si", "O", "O", "O", "O", "Si", "Si", "O", "O", "O", "O", "Si", "Si", "O", "O", "Ti", "Ti", "Ti", "Ti", "Ti", "N", "N", "N", "N", "N", "Ti", "Ti", "Ti", "Ti", "Ti", "N", "N", "N", "N", "N", "Ti", "Ti", "Ti", "Ti", "Ti", "N", "N", "N", "N", "N", "Ti", "Ti", "Ti", "Ti", "Ti", "N", "N", "N", "N", "N"], "positions_angstrom": [[1.147, 1.602, 5.5], [1.147, 6.499, 5.5], [1.541, 2.886, 6.191], [1.541, 7.783, 6.191], [3.012, 3.51, 6.319], [-1.885, 3.51, 6.319], [0.602, 3.776, 7.143], [0.602, 8.673, 7.143], [3.949, 3.969, 7.555], [-0.948, 3.969, 7.555], [-1.179, 5.502, 7.981], [3.718, 5.502, 7.981], [-1.294, 7.955, 8.854], [-1.294, 3.058, 8.854], [-1.528, 6.412, 9.265], [3.369, 6.412, 9.265], [-3.078, 6.21, 9.672], [1.819, 6.21, 9.672], [-0.628, 6.034, 10.552], [-0.628, 1.137, 10.552], [0.919, 0.921, 10.955], [0.919, 5.818, 10.955], [1.147, 4.272, 11.356], [-3.75, 4.272, 11.356], [1.344, 1.826, 12.222], [1.236, 6.72, 12.271], [1.477, 3.357, 12.698], [-3.4, 3.378, 12.609], [2.947, 3.577, 13.377], [-1.844, 3.652, 12.913], [0.463, 3.513, 13.975], [0.621, 8.841, 13.844], [-0.781, 8.421, 14.503], [-1.113, 3.403, 14.313], [-1.483, 4.515, 15.416], [3.805, 4.535, 15.746], [-0.433, 6.941, 15.098], [-1.773, 2.002, 14.861], [-1.142, 5.91, 16.108], [-1.422, 1.152, 16.193], [-2.49, 6.701, 16.47], [2.364, 5.955, 17.407], [-0.242, 5.547, 17.438], [-0.229, 2.077, 16.785], [-3.694, 6.898, 17.5], [1.158, 5.162, 18.178], [1.496, 3.518, 18.176], [-3.731, 5.62, 18.441], [0.985, 10.304, 20.289], [0.026, 7.482, 20.414], [3.829, 9.376, 20.419], [-1.834, 11.393, 20.4], [2.046, 13.158, 20.359], [2.011, 8.387, 20.304], [1.026, 5.509, 19.884], [-0.027, 12.316, 20.339], [-0.947, 9.341, 20.288], [3.012, 11.344, 20.331], [2.966, 11.353, 22.415], [1.988, 8.38, 22.417], [1.022, 5.434, 22.433], [0.046, 12.321, 22.408], [-0.988, 9.362, 22.399], [1.005, 10.347, 22.39], [0.043, 7.406, 22.374], [3.946, 9.38, 22.377], [-1.927, 11.323, 22.369], [1.982, 13.285, 22.37], [1.01, 10.348, 24.477], [0.031, 7.41, 24.477], [3.948, 9.369, 24.477], [-1.928, 11.328, 24.477], [1.99, 13.286, 24.477], [1.99, 8.39, 24.477], [1.01, 5.451, 24.477], [0.031, 12.307, 24.477], [-0.948, 9.369, 24.477], [2.969, 11.328, 24.477], [2.969, 11.328, 26.589], [1.99, 8.389, 26.589], [1.01, 5.451, 26.589], [0.031, 12.307, 26.589], [-0.948, 9.369, 26.589], [1.01, 10.348, 26.589], [0.031, 7.41, 26.589], [3.948, 9.369, 26.589], [-1.928, 11.328, 26.589], [1.99, 13.286, 26.589]]}, "structure_relaxed_by_DFT": {"cell_angstrom": [[4.897, 4.897, 0.0], [-4.897, 4.897, 0.0], [0.0, 0.0, 32.089]], "elements": ["O", "O", "Si", "Si", "O", "O", "O", "O", "Si", "Si", "O", "O", "O", "O", "Si", "Si", "O", "O", "O", "O", "Si", "Si", "O", "O", "O", "O", "Si", "Si", "O", "O", "O", "O", "Si", "Si", "O", "O", "O", "O", "Si", "Si", "O", "O", "O", "O", "Si", "Si", "O", "O", "Ti", "Ti", "Ti", "Ti", "Ti", "N", "N", "N", "N", "N", "Ti", "Ti", "Ti", "Ti", "Ti", "N", "N", "N", "N", "N", "Ti", "Ti", "Ti", "Ti", "Ti", "N", "N", "N", "N", "N", "Ti", "Ti", "Ti", "Ti", "Ti", "N", "N", "N", "N", "N"], "positions_angstrom": [[1.147, 1.602, 5.5], [1.147, 6.499, 5.5], [1.541, 2.886, 6.191], [1.541, 7.783, 6.191], [3.012, 3.51, 6.319], [-1.885, 3.51, 6.319], [0.602, 3.776, 7.143], [0.602, 8.673, 7.143], [3.949, 3.969, 7.555], [-0.948, 3.969, 7.555], [-1.179, 5.502, 7.981], [3.718, 5.502, 7.981], [-1.294, 7.955, 8.854], [-1.294, 3.058, 8.854], [-1.528, 6.412, 9.265], [3.369, 6.412, 9.265], [-3.078, 6.21, 9.672], [1.819, 6.21, 9.672], [-0.628, 6.034, 10.552], [-0.628, 1.137, 10.552], [0.919, 0.921, 10.955], [0.919, 5.818, 10.955], [1.147, 4.272, 11.356], [-3.75, 4.272, 11.356], [1.348, 1.831, 12.209], [1.242, 6.729, 12.25], [1.483, 3.36, 12.709], [-3.386, 3.383, 12.618], [2.964, 3.593, 13.341], [-1.826, 3.646, 12.896], [0.466, 3.515, 13.972], [0.63, 8.841, 13.841], [-0.777, 8.411, 14.496], [-1.114, 3.386, 14.318], [-1.506, 4.504, 15.398], [3.806, 4.523, 15.726], [-0.452, 6.911, 15.03], [-1.781, 1.976, 14.82], [-1.157, 5.908, 16.085], [-1.43, 1.144, 16.178], [-2.498, 6.719, 16.42], [2.346, 5.944, 17.358], [-0.235, 5.564, 17.384], [-0.228, 2.082, 16.717], [-3.701, 6.906, 17.471], [1.143, 5.17, 18.173], [1.469, 3.525, 18.119], [-3.74, 5.626, 18.393], [0.989, 10.312, 20.264], [0.06, 7.547, 20.384], [3.785, 9.41, 20.393], [-1.797, 11.363, 20.384], [2.026, 13.131, 20.354], [2.01, 8.391, 20.285], [1.024, 5.517, 19.844], [-0.015, 12.33, 20.328], [-0.959, 9.361, 20.273], [3.013, 11.358, 20.312], [2.966, 11.359, 22.397], [1.99, 8.406, 22.398], [1.017, 5.45, 22.436], [0.057, 12.316, 22.392], [-0.971, 9.372, 22.385], [1.009, 10.357, 22.35], [0.046, 7.416, 22.336], [3.952, 9.391, 22.342], [-1.925, 11.335, 22.335], [1.984, 13.302, 22.342], [1.013, 10.36, 24.448], [0.034, 7.422, 24.448], [3.951, 9.38, 24.448], [-1.925, 11.339, 24.448], [1.992, 13.298, 24.448], [1.992, 8.401, 24.448], [1.013, 5.463, 24.448], [0.034, 12.319, 24.448], [-0.946, 9.381, 24.448], [2.972, 11.339, 24.448], [2.972, 11.339, 26.56], [1.992, 8.401, 26.56], [1.013, 5.463, 26.56], [0.034, 12.319, 26.56], [-0.946, 9.38, 26.56], [1.013, 10.36, 26.56], [0.034, 7.422, 26.56], [3.951, 9.38, 26.56], [-1.925, 11.339, 26.56], [1.992, 13.298, 26.56]]}, "notes_on_the_results": {"warnings": ["The film lies on a reconstruction that, when bare, is 0.96 J/m² above the other. The work to part assumes that the face has time to rebuild as it's bared, and would be 1.94 J/m² if it hadn't. A film that is laid cold may stay on the lower reconstruction, where it takes 0.41 J/m² to part.", "The face's reconstructions come from short searches, so the film or the bare face may prefer yet another.", "To fit the cell, the film's area is enlarged by over 5%. The metal's surface energy is that strained film's. The comparison with measurements used unstrained ones, so it doesn't test this one.", "The work to part, the contact angle and any cap on the work of adhesion are the strained film's too. A thick film or a drop would shed the strain, and its values would need a less strained cell."], "why_null": "work_to_part_by_PET_MAD_J_per_m2 and given_back_as_sides_relax_J_per_m2 weren't calculated for the slabs that give the work to part."}, "run_times": ["search of a film's placings with PET-MAD (88 atoms): 79 s on 16 vCPUs (Intel Xeon).", "r²SCAN+rVV10 relaxation of a slab, 6 runs (40 to 88 atoms): 19 to 489 s each on 16 vCPUs (AMD EPYC, Intel Xeon).", "r²SCAN+rVV10 single point of a bare slab, 2 runs (48 atoms): 23 to 26 s each on 16 vCPUs (Intel Xeon).", "r²SCAN+rVV10 single point of a bare film in the DFT code, 2 runs (40 atoms): 20 to 25 s each on 16 vCPUs (AMD EPYC).", "r²SCAN+rVV10 single point of a joined cell, 2 runs (88 atoms): 44 to 60 s each on 16 vCPUs (Intel Xeon).", "r²SCAN+rVV10 single point of a crystal (12 atoms): 40 s on 16 vCPUs (Intel Xeon).", "HSE06 single point of a crystal (12 atoms): 16 s on 16 vCPUs (Intel Xeon).", "search of a film's placings with PET-MAD (88 atoms): 64 s on 16 vCPUs (AMD EPYC).", "r²SCAN+rVV10 relaxation of a joined cell (88 atoms): 138 s on 16 vCPUs (Intel Xeon).", "r²SCAN+rVV10 relaxation of a bare slab, 2 runs (48 atoms): 52 to 107 s each on 16 vCPUs (Intel Xeon).", "r²SCAN+rVV10 relaxation of a bare film in the DFT code, 2 runs (40 atoms): 59 to 91 s each on 16 vCPUs (Intel Xeon).", "r²SCAN+rVV10 relaxation of a metal's crystal and slab, 2 runs (16 atoms): 46 to 81 s each on 16 vCPUs (AMD EPYC, Intel Xeon)."]}